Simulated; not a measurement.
{"step": "MoO2Cl2* + H* → MoO2Cl* + HCl*", "face": "hexagonal MoSi₂(10-11)", "about": "Part of a network of reactions for the thermal atomic layer deposition of MoSi2 on itself. The slab was cut from the crystal at rev-vdW-DF2's lattice (a = 4.612, c = 6.600 Å), and is 6.8 Å thick, with its lowest 45% of atoms held and Si outermost. In rev-vdW-DF2 it had the lowest surface energy, by only 0.7%, of 24 endings of 6 low-index faces that aren't polar, each in its smallest cell, at chemical potentials midway between those of the film's equilibria with its two neighbouring solids. In rev-vdW-DF2's tests of this slab with Cl, CO and an adatom, a finer k-mesh than the energies' moved an energy of adsorption by up to 0.02 eV (1.5%), a wider cell (where the site was the same) by 0.02 eV (1.3%), and more held layers by 0.03 eV (2.0%), where the percentages are of those energies' mean size. The solid MoSi2 of a cycle's reactions is the usual form, against which this one's static energy is +0.028 eV an atom in rev-vdW-DF2. The film is taken to be this form of the crystal, though it may grow in another, or be amorphous.", "method": "Plane-wave PAW DFT in our DFT code. rev-vdW-DF2 made the structures and vibrations, from starts that learned potentials proposed, and r²SCAN+rVV10, optB88-vdW and RPBE are single points on those structures. optB88-vdW is close kin to rev-vdW-DF2, so their agreement shows little, and RPBE has no dispersion, so it binds large fragments too weakly. A star marks what is adsorbed. Each fragment is alone in its cell on a clean face, where a film that grows is crowded and rough. Energies are electronic, with no zero-point energy unless they say so. The slab is Mo18Si42, with its lowest 27 atoms held, in a cell of 1.07 nm² by 22.5 Å, with a dipole correction. Its k-mesh is 2×2 shifted for structures and 3×3 for energies, which are extrapolated from a Gaussian smearing of 0.2 eV. Each energy had a search for lower electronic states. rev-vdW-DF2's also tested for a magnet, and the other methods have spin only where it found one. Wavenumbers are with the slab held still, so by the reduced mass the stretch of a bond to one of its atoms is too low, by up to about half where that atom is much the lighter. Reactants and products are each at their lowest found, and apart, from runs that aren't among those timed here. For a metal complex that any cycle doses, a whole silane, H2, O2, O3 and N2O, that is only among the forms in which it lands from the gas. Atoms count as bonded within 1.22 times the sum of their covalent radii plus 0.1 Å, and hollows of different stacking aren't told apart.", "search": "The learned potential PET-MAD began 18 scans and 40 guesses with the bonds half made, and refined the lowest, which it also tried at 24 other places. Another learned potential climbed from 32 copies of the lowest tops. DFT tried 4 of the lowest paths, and a lower one may exist. Moves between sites and conformers are taken to be faster than the step. One calculator jumped between all these structures, which is the likely cause of any warning on its trajectory's energy.", "known_errors": ["Against 15 barriers of small molecules on Ru, Rh, Ir and NiAl, derived from measurements (three are those of functionals that match molecular beams, one of them RPBE), the mean absolute error was 0.41 eV (46% of the mean size) in rev-vdW-DF2, 0.50 (55%) in r²SCAN+rVV10, 0.35 (39%) in optB88-vdW and 0.16 (18%) in RPBE. On average rev-vdW-DF2 put the 7 from the gas 0.56 eV (77%) too low, the 5 splittings on the surface 0.29 eV (31%) too low and the 3 recombinations 0.28 eV (22%) too high. In rev-vdW-DF2, 29 differences between them of over 0.2 eV (0.87 on average) were 58% off, and 86% had the right sign. So rev-vdW-DF2 missed our pass mark (0.2 eV and 25%, with differences under 50% off and 85% right in sign). RPBE met it. Trends between faces are barely tested. No measured case had a halogen, a precursor or a large ligand, or was on Mo or a silicide.", "In all 26 whole reactions that were checked against tabulated enthalpies (of metal halides, carbonyls and RuO₄), all four methods put the way from the gaseous precursor to the film too far uphill, by a mean 1.6 to 1.9 eV a molecule (47% to 57% of the mean size). Their spread doesn't show this error, and how it's shared among the steps is unknown.", "A random 162 steps were searched again on PET-MAD alone, about three times as hard and from another seed. In rev-vdW-DF2 its top was over 0.1 eV lower (about 14% of a typical barrier) in 24, and that much higher in 11. Only 10 of the lower ones were converged saddles that lead to the products, and those were at most 0.5 eV lower.", "As a test of the program alone, VASP made r²SCAN+rVV10 single points on the same structures for 1099 steps of smaller fragments without spin. Its barriers differed from our DFT code's by a mean 0.004 eV (0.6% of their mean size), and by at most 0.03."], "outcome": "The top is a saddle that was converged on DFT's forces, with a negative curvature along its mode. DFT relaxations from its two sides gave the structures before and after it. Those could stop at 0.05 eV/Å, so either may be a shelf and no true minimum. It's the highest point of a path of several stages, not all of which DFT followed.", "top_above_the_reactants_eV": {"rev-vdW-DF2": 1.45, "r²SCAN+rVV10": 1.63, "optB88-vdW": 1.4, "RPBE": 1.38, "range": "0.25 eV, 17% of their mean size (0.23 eV without RPBE)"}, "reaction_energy_eV": {"rev-vdW-DF2": 1.02, "r²SCAN+rVV10": 1.24, "optB88-vdW": 0.99, "RPBE": 0.72, "range": "0.52 eV, 52% of their mean size (0.25 eV without RPBE)", "signs": "agree"}, "rates": {"about": "By transition-state theory, at kT/h over the highest in free energy of the top and the two sides, with no tunnelling, diffusion or count of equivalent paths. Where two fragments meet, a constant is per site, and is to be multiplied by both coverages. The adsorbate's atoms vibrate harmonically on a rigid slab, with imaginary modes and those under 50 cm⁻¹ raised to that, which understates the entropy of what is loosely bound.", "°C": [200, 300, 400], "forward": {"rev-vdW-DF2_zero_point_change_to_the_top_eV": -0.01, "rev-vdW-DF2_prefactor_over_the_top_at_300_°C_per_s": "2.3e+13", "log10_rate_constant_per_s": {"rev-vdW-DF2": [-2.0, 0.7, 2.7], "r²SCAN+rVV10": [-4.0, -0.9, 1.3], "optB88-vdW": [-1.5, 1.2, 3.0], "RPBE": [-1.3, 1.4, 3.2], "range": [2.7, 2.3, 1.9], "range_without_RPBE": [2.5, 2.1, 1.7]}}, "backward": {"rev-vdW-DF2_zero_point_change_to_the_top_eV": 0.01, "rev-vdW-DF2_prefactor_over_the_top_at_300_°C_per_s": "4.3e+11", "log10_rate_constant_per_s": {"rev-vdW-DF2": [7.0, 7.8, 8.4], "r²SCAN+rVV10": [7.5, 8.2, 8.7], "optB88-vdW": [7.3, 8.0, 8.6], "RPBE": [4.6, 5.8, 6.6], "range": [2.9, 2.4, 2.1], "range_without_RPBE": [0.5, 0.4, 0.3]}}}, "in_rev-vdW-DF2": {"apart": {"MoO2Cl2*": "Mo to 2 Mo and 3 Si; Cl to 1 Si; O to 1 Mo and 1 Si; O to 1 Si", "H*": "H to 1 Mo and 1 Si", "MoO2Cl*": "Mo to 2 Mo and 3 Si; O to 1 Si; O to 1 Mo and 1 Si", "HCl*": "no bond to the slab"}, "along_the_path": {"before": {"eV_against_the_top_on_the_structures_mesh": -0.2, "parting_Mo1–Cl3_Å": 2.53, "forming_Cl3–H6_Å": 1.44, "bonded": "Mo to 2 Mo and 2 Si; O to 1 Mo and 1 Si (×2)"}, "top": {"eV_against_the_top_on_the_structures_mesh": 0.0, "parting_Mo1–Cl3_Å": 3.28, "forming_Cl3–H6_Å": 1.32, "bonded": "Mo to 2 Mo and 2 Si; O to 1 Mo and 1 Si (×2)"}, "after": {"eV_against_the_top_on_the_structures_mesh": -0.42, "parting_Mo1–Cl3_Å": 5.35, "forming_Cl3–H6_Å": 1.31, "bonded": "Mo to 2 Mo and 2 Si; O to 1 Mo and 1 Si (×2)"}}, "at_the_top": {"bonds_to_the_slab_Å": {"Mo1–Si(s)": [2.39, 2.86], "Mo1–Mo(s)": [2.79, 2.84], "O4–Si(s)": [1.72], "O4–Mo(s)": [2.18], "O5–Si(s)": [1.68], "O5–Mo(s)": [2.19]}, "own_bonds_Å": {"Mo1–Cl2": 2.31, "Mo1–O4": 2.04, "Mo1–O5": 1.96, "Cl3–H6": 1.32}, "bader_charge_e": -1.97, "bader_charges_e": {"Mo1": 1.27, "Cl2": -0.51, "Cl3": -0.31, "O4": -1.34, "O5": -1.35, "H6": 0.27}, "work_function_eV": {"clean": 5.07, "with_it": 5.3}, "d_band_centre_of_the_bonded_atoms_when_clean_eV": -0.19, "largest_move_of_a_slab_atom_Å": 0.41, "wavenumbers_cm-1": "62i 45 55 83 108 147 159 209 246 311 348 362 363 407 438 575 711 2408", "structure_Å": "Mo1 0.00 0.00 0.89; Cl2 0.07 -0.53 3.14; Cl3 1.69 2.31 2.49; O4 -1.90 0.68 0.58; O5 -0.73 -1.69 0.22; H6 1.66 3.32 1.64; Mo(s) 0.33 -1.16 -1.62; Mo(s) -1.04 1.71 -1.13; Si(s) 1.47 1.14 -0.61; Si(s) 2.41 -1.38 0.18; Si(s) -3.49 0.23 0.11; Si(s) -2.01 -2.47 -0.53"}}, "run_times": ["a search for a fragment's poses with the learned potential PET-MAD (65 atoms): 1,465 s on 16 vCPUs (Intel Xeon).", "a search for a step's saddles with the learned potential PET-MAD (66 atoms): 2,186 s on 16 vCPUs (Intel Xeon).", "rev-vdW-DF2 search for a saddle and its ends in our DFT code, with the learned potential PET-MAD choosing the steps, 2 runs (66 atoms): 1,047 to 1,972 s each on 16 vCPUs (Intel Xeon).", "rev-vdW-DF2 relaxation of a slab in our DFT code (60 atoms): 35 s on 16 vCPUs (Intel Xeon).", "rev-vdW-DF2 single point on a slab in our DFT code, with a search for lower electronic states, 3 runs (60 to 66 atoms): 17 to 536 s each on 16 vCPUs (AMD EPYC, Intel Xeon).", "r²SCAN+rVV10 single point on a slab in our DFT code, with a search for lower electronic states, 2 runs (60 to 66 atoms): 61 to 86 s each on 16 vCPUs (AMD EPYC).", "optB88-vdW single point on a slab in our DFT code, with a search for lower electronic states, 2 runs (60 to 66 atoms): 39 to 101 s each on 16 vCPUs (Intel Xeon).", "RPBE single point on a slab in our DFT code, with a search for lower electronic states, 2 runs (60 to 66 atoms): 19 to 34 s each on 16 vCPUs (AMD EPYC, Intel Xeon).", "searches for saddles and their ends with a learned potential, and not DFT (66 atoms): 18 s on one shared H100.", "rev-vdW-DF2 force constants of an adsorbate by finite differences in our DFT code (66 atoms): 357 s on 16 vCPUs (AMD EPYC)."]}